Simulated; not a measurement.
{"formula": "Ca2ZnO3", "space_group": "Immm", "property": "band gap", "method": {"name": "HSE06, without phonons or spin–orbit coupling, but for the values that name the coupling", "program": "dft"}, "notes": ["HSE06's band edges were sought on its k-mesh, at points where the ground state's bands lie at or near their edges, and where its own levels pointed to a narrower gap. So a place that symmetry doesn't fix is usually taken from those bands, and is only rough.", "Coordinates of k are in the reciprocal axes of the conventional cell."], "values": {"band_gap_eV": 4.45, "gap_type": "indirect", "valence_top_at": "zone-boundary point k = (0.5, 0.5, 0)", "conduction_bottom_at": "Γ", "least_direct_gap_eV": 4.7, "least_direct_gap_at": "near k = (0, 0, 0.07)", "band_gap_with_spin_orbit_eV": 4.45}, "structure": {"cell": {"a": 3.251, "b": 4.703, "c": 9.702}, "sites": [["Ca", "4i", 0, 0, 0.3353], ["Zn", "2a", 0, 0, 0], ["O", "2d", 0.5, 0, 0.5], ["O", "4j", 0.5, 0, 0.1529]], "relaxed_in": "r²SCAN", "starting_structure": "a calculated one from the Alexandria database"}, "ground_state": {"method": "r²SCAN", "program": "dft", "energy_above_hull_meV_per_atom": 90, "band_gap_eV": 3.46, "magnetic_order": "none"}, "notes_on_the_results": {"notes": ["Spin–orbit coupling doesn't change the gap in r²SCAN on this structure, and so is taken not to change HSE06's.", "The remaining notes are on the crystal's structure and ground state.", "The crystal's relaxation began in space group C2/m with 6 atoms in the primitive cell, and ended within 0.03 Å of the higher symmetry of space group Immm."], "on_the_method": {"known_error": "In our tests on crystals other than halides to which it gave 4 to 6 eV, HSE06 missed 14 measured band gaps by 0.4 eV on average, nearly always too narrow, and 28 edges of absorption by as much, either way."}}, "run_times": {"this_property": ["HSE06 single point with band energies (6 atoms, 75 k-points, bands at 8 k-points): 10 s on 16 vCPUs (AMD EPYC).", "r²SCAN+SOC single point with band energies (6 atoms, 128 k-points, with a search for the band edges over many further k-points): 14 s on 16 vCPUs (AMD EPYC).", "Together these used 6.4 vCPU-minutes.", "Of these, the runs added for a study of the band edges with spin–orbit coupling (methods run: r²SCAN+SOC) used 3.7 vCPU-minutes.", "A calculation may also rest on runs that weren't added for it."]}}